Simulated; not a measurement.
{"material": "amorphous SiO₂/largely crystalline HfO₂ with an oxide layer of 75% Yb and 25% Be", "family": "dipole layers between amorphous silica and largely crystalline hafnia", "design": {"dopant": "Be", "codopant": "Yb", "share": 75}, "added_cations_1e14_per_cm2": {"Be": 1.81, "Yb": 5.44}, "method": "Learned potentials made this structure. NEP89 quenched the two films, and PET-MAD relaxed them, and then, with every mass set to 25 u, melted the middle of the stack at 5000 K, held it at 3200 K for 4.5 ps, cooled it to 1400 K in 9 ps and then to 100 K, and relaxed it. r²SCAN in VASP at 420 eV (PAW, Γ point, dipole correction) then relaxed it for up to 12 steps, towards 0.12 eV/Å. Atoms tagged 0 stayed where the potentials put them, and those tagged 2 moved as one body. A threshold shift is the vacuum step of a blank, which is the same stack with a layer of HfO₂, less this stack's. The learned potential is poor for open 4f shells, so it melted Lu in place of Yb, and only the DFT relaxation tells the two apart. There Yb is trivalent, with its 4f electrons held in the core, so their levels are left out of the gap. Our DFT code has no PAW file of Eu, Gd or Yb with 4f in the core, so VASP calculated these cells. The undoped ones are our DFT code's.", "check_against_measurements": "This method missed its check: for six elements, differences between mean shifts were 0.32 V off, where 0.25 was allowed and predicting no change gives 0.44. That supports a large change's direction, and not its size. The other quantities are unchecked. No measured shift was compared for Be. No measured shift was compared for Yb.", "limits": "There is no silicon channel, gate metal or fixed charge, and the layer was put at the interface by hand. The potentials have no explicit long-range electrostatics. PET-MAD's energies favour large dipoles more than r²SCAN's do, so it probably exaggerates differences between layers. The slab's free faces can set its gap. The melt's height is fixed by an assumed volume for each oxide, which the added thickness mostly repeats.", "note": "This is one small glass. Its step scatters from glass to glass by 0.6 to 1.2 V, depending on the layer, so only the mean of many is a prediction. A state's shares are of its weight inside VASP's PAW spheres, and another division would give other shares.", "zero_of_the_shifts": "The blank only adds HfO₂ to HfO₂, which should shift nothing, yet its vacuum step lies 0.26 ± 0.05 V from that of the stack with no layer, for an unknown cause. So the zero of these shifts is unsure by about that much, and those from the blank were mostly more negative than the measured ones.", "threshold_shift_of_all_cells_V": {"mean": -0.31, "standard_error": 0.082, "cells": 125, "mean_from_the_stack_with_no_layer": -0.051}, "r2SCAN": {"vacuum_step_hafnia_less_silica_eV": -1.271, "slab_gap_eV": 4.363, "highest_filled_state_shares": {"Si": 0.0, "O": 0.88, "Hf": 0.05, "Yb": 0.07, "Be": 0.0}, "lowest_empty_state_shares": {"Si": 0.0, "O": 0.15, "Hf": 0.85, "Yb": 0.0, "Be": 0.0}, "threshold_shift_V": -0.273, "largest_force_left_eV_per_angstrom": 0.096, "dopants": {"Be": {"effective_coordination_number": 3.07, "oxygen_bond_angstrom": 1.55, "share_of_its_oxygens_on_Si": 0.0, "share_of_its_oxygens_on_Hf": 0.4}, "Yb": {"effective_coordination_number": 5.41, "oxygen_bond_angstrom": 2.199, "share_of_its_oxygens_on_Si": 0.39, "share_of_its_oxygens_on_Hf": 0.52}}, "Si_O_Si_bridges": 42, "oxygens_on_one_Si": 11, "O_O_bonds": 0}, "structure_from_the_learned_potentials": {"cell_angstrom": [10.5, 10.5, 28.0], "elements": "Si O Si Si Si O O O O Si O O Si O O O O O Si O O Si O O Si Si O Si O Si O O O O Si O O Si O Si O O O Si Si O Si Si Si O Si O O O Si O O O O O O O O Si O O O O O Si O O Hf O Hf O O O O O O Hf O O O Hf Hf O Hf O O Hf Hf Hf O O Hf O Hf O O Hf Hf Hf O Hf O O O Hf O O Hf Hf Hf O O O O O O Hf O O Hf O O O O O O O O O O Hf O O Hf Hf O O O O O Yb Be Yb O O Yb O O Yb O Yb O O O Be O O Yb", "tags": "0000100111000100000111001101100111011011100001101100001110011011110010002212121222122121222221112111211221222211221221211221112222211111121111111111111111111111111", "positions_angstrom": [[8.664, 9.329, 6.004], [10.185, 8.838, 5.943], [7.684, 6.596, 5.857], [7.259, 2.282, 8.283], [7.658, 8.654, 11.403], [2.057, 10.131, 5.925], [5.978, 1.662, 7.489], [2.49, 6.268, 11.031], [4.555, 7.194, 12.509], [2.715, 2.353, 8.94], [9.453, 3.037, 5.01], [3.985, 9.291, 7.4], [4.941, 5.082, 6.03], [9.958, 10.094, 9.312], [10.035, 4.465, 7.259], [1.264, 8.725, 7.989], [8.048, 9.364, 7.524], [1.68, 3.224, 8.056], [7.469, 8.053, 8.324], [3.643, 9.712, 12.239], [3.864, 8.216, 10.02], [2.079, 9.646, 11.962], [6.226, 5.941, 5.514], [8.746, 0.332, 5.394], [5.16, 4.404, 9.046], [3.984, 5.903, 11.616], [8.416, 2.32, 7.168], [9.078, 0.564, 10.293], [4.075, 3.199, 9.166], [5.539, 1.998, 5.943], [4.389, 0.881, 5.673], [0.22, 5.924, 12.261], [0.282, 7.564, 10.133], [7.889, 1.352, 9.483], [3.386, 0.126, 6.714], [2.075, 2.089, 10.427], [0.55, 5.008, 9.713], [2.026, 5.938, 5.878], [8.503, 10.066, 11.439], [4.912, 8.796, 12.656], [6.654, 3.679, 8.928], [6.88, 1.986, 5.021], [7.811, 8.13, 5.256], [4.512, 8.522, 8.701], [0.859, 4.606, 8.173], [10.04, 1.668, 11.011], [1.006, 1.93, 11.675], [1.22, 8.806, 6.367], [0.894, 6.196, 10.802], [4.953, 5.391, 10.341], [9.922, 4.499, 5.63], [8.8, 5.603, 5.235], [1.813, 5.718, 7.478], [5.887, 7.891, 8.183], [7.454, 3.452, 15.204], [1.025, 3.025, 12.87], [5.272, 9.391, 14.156], [4.932, 5.23, 7.634], [3.539, 5.602, 5.412], [1.726, 9.701, 10.403], [1.442, 0.574, 12.541], [0.9, 5.006, 5.114], [6.13, 9.125, 11.644], [0.648, 8.988, 9.45], [7.841, 8.089, 9.866], [6.788, 4.914, 15.445], [4.967, 3.49, 5.719], [1.839, 7.519, 5.624], [1.314, 8.622, 12.929], [8.409, 1.913, 5.596], [7.998, 6.759, 7.471], [3.024, 1.074, 7.958], [6.22, 5.224, 21.464], [7.332, 3.474, 21.174], [4.604, 0.035, 18.783], [10.053, 10.472, 20.976], [1.642, 1.8, 15.409], [7.662, 1.725, 22.988], [6.034, 3.548, 17.573], [4.853, 1.722, 22.94], [10.052, 3.467, 20.972], [3.556, 10.471, 22.563], [0.508, 6.974, 17.22], [2.084, 10.471, 21.171], [7.333, 10.476, 21.174], [1.918, 8.528, 17.447], [0.968, 1.721, 21.453], [8.448, 7.124, 17.115], [0.97, 8.721, 21.456], [2.411, 8.722, 22.985], [2.411, 1.724, 22.979], [8.808, 3.471, 22.561], [0.97, 5.22, 21.454], [9.877, 3.446, 18.868], [0.898, 10.421, 17.363], [9.647, 0.929, 15.042], [6.221, 8.726, 21.462], [9.897, 6.402, 14.848], [9.798, 6.927, 18.858], [8.485, 3.666, 13.951], [4.804, 10.474, 20.98], [4.486, 6.935, 18.87], [2.012, 5.119, 17.432], [8.807, 10.474, 22.563], [7.664, 5.222, 22.99], [2.051, 1.73, 17.445], [10.105, 1.722, 22.932], [4.854, 5.223, 22.938], [2.082, 6.971, 21.172], [6.217, 1.725, 21.463], [8.055, 7.497, 12.415], [3.406, 5.161, 19.078], [3.556, 6.97, 22.564], [3.554, 3.471, 22.563], [9.942, 10.46, 18.857], [10.051, 6.97, 20.972], [4.854, 8.721, 22.935], [3.104, 6.832, 17.319], [2.411, 5.221, 22.984], [6.011, 10.331, 17.193], [5.945, 1.623, 19.319], [8.81, 6.972, 22.563], [7.664, 8.728, 22.989], [8.796, 1.757, 18.97], [4.542, 3.456, 18.886], [5.933, 5.344, 19.313], [4.803, 6.972, 20.979], [10.106, 5.22, 22.929], [4.803, 3.472, 20.98], [2.083, 3.473, 21.167], [10.106, 8.717, 22.932], [8.657, 5.114, 18.74], [3.446, 8.836, 18.8], [5.944, 8.778, 19.347], [0.765, 1.713, 19.268], [7.218, 8.706, 17.786], [0.693, 5.225, 19.238], [7.332, 6.975, 21.179], [5.021, 0.559, 15.249], [7.033, 5.335, 17.462], [8.5, 3.298, 16.537], [0.688, 8.645, 19.267], [3.76, 4.746, 12.699], [3.616, 0.41, 16.817], [0.584, 3.41, 17.252], [7.228, 1.705, 17.558], [9.172, 10.235, 15.846], [2.863, 3.432, 14.025], [3.424, 1.675, 19.047], [6.612, 2.016, 15.334], [1.363, 6.834, 14.202], [5.923, 7.066, 17.405], [8.68, 8.693, 19.169], [0.951, 10.238, 14.67], [8.523, 10.331, 17.256], [10.315, 2.894, 15.112], [3.211, 3.46, 17.236], [2.045, 8.551, 15.468], [4.078, 1.755, 14.176], [9.651, 7.436, 16.0], [9.803, 8.913, 15.482], [1.918, 4.994, 15.31], [8.834, 5.787, 13.237]]}, "structure_after_r2SCAN": {"cell_angstrom": [10.5, 10.5, 28.0], "elements": "Si O Si Si Si O O O O Si O O Si O O O O O Si O O Si O O Si Si O Si O Si O O O O Si O O Si O Si O O O Si Si O Si Si Si O Si O O O Si O O O O O O O O Si O O O O O Si O O Hf O Hf O O O O O O Hf O O O Hf Hf O Hf O O Hf Hf Hf O O Hf O Hf O O Hf Hf Hf O Hf O O O Hf O O Hf Hf Hf O O O O O O Hf O O Hf O O O O O O O O O O Hf O O Hf Hf O O O O O Yb Be Yb O O Yb O O Yb O Yb O O O Be O O Yb", "tags": "0000100111000100000111001101100111011011100001101100001110011011110010002212121222122121222221112111211221222211221221211221112222211111121111111111111111111111111", "positions_angstrom": [[8.664, 9.329, 6.004], [10.185, 8.838, 5.943], [7.684, 6.596, 5.857], [7.259, 2.282, 8.283], [7.704, 8.64, 11.336], [2.057, 10.131, 5.925], [5.978, 1.662, 7.489], [2.471, 6.18, 11.096], [4.574, 7.165, 12.398], [2.745, 2.364, 8.905], [9.453, 3.037, 5.01], [3.985, 9.291, 7.4], [4.941, 5.082, 6.03], [9.949, 10.106, 9.3], [10.035, 4.465, 7.259], [1.264, 8.725, 7.989], [8.048, 9.364, 7.524], [1.68, 3.224, 8.056], [7.469, 8.053, 8.324], [3.738, 9.715, 12.096], [3.772, 8.102, 9.945], [2.179, 9.644, 11.789], [6.226, 5.941, 5.514], [8.746, 0.332, 5.394], [5.187, 4.398, 9.016], [4.028, 5.865, 11.541], [8.416, 2.32, 7.168], [9.087, 0.583, 10.288], [4.106, 3.197, 9.131], [5.539, 1.998, 5.943], [4.389, 0.881, 5.673], [0.144, 5.909, 12.155], [0.338, 7.592, 10.112], [7.889, 1.37, 9.492], [3.386, 0.126, 6.714], [2.132, 2.092, 10.379], [0.536, 5.012, 9.689], [2.026, 5.938, 5.878], [8.5, 10.073, 11.418], [4.98, 8.745, 12.458], [6.679, 3.688, 8.913], [6.88, 1.986, 5.021], [7.811, 8.13, 5.256], [4.512, 8.522, 8.701], [0.859, 4.606, 8.173], [10.084, 1.671, 10.984], [1.073, 1.916, 11.6], [1.22, 8.806, 6.367], [0.884, 6.197, 10.756], [4.998, 5.416, 10.271], [9.922, 4.499, 5.63], [8.8, 5.603, 5.235], [1.813, 5.718, 7.478], [5.887, 7.891, 8.183], [7.695, 3.325, 14.825], [1.174, 3.029, 12.764], [5.463, 9.286, 13.923], [4.932, 5.23, 7.634], [3.539, 5.602, 5.412], [1.791, 9.785, 10.252], [1.548, 0.555, 12.42], [0.9, 5.006, 5.114], [6.132, 9.054, 11.365], [0.651, 9.019, 9.424], [7.955, 8.04, 9.83], [7.1, 4.848, 14.984], [4.967, 3.49, 5.719], [1.839, 7.519, 5.624], [1.411, 8.577, 12.693], [8.409, 1.913, 5.596], [7.998, 6.759, 7.471], [3.024, 1.074, 7.958], [6.486, 5.109, 21.018], [7.597, 3.359, 20.728], [4.854, -0.064, 18.376], [10.319, 10.356, 20.53], [1.884, 1.726, 15.089], [7.928, 1.61, 22.542], [6.272, 3.463, 17.124], [5.119, 1.606, 22.494], [10.318, 3.352, 20.526], [3.821, 10.356, 22.117], [0.764, 6.865, 16.862], [2.349, 10.355, 20.725], [7.599, 10.361, 20.728], [2.183, 8.399, 17.091], [1.234, 1.606, 21.007], [8.675, 7.011, 16.771], [1.236, 8.606, 21.01], [2.677, 8.607, 22.54], [2.676, 1.609, 22.533], [9.074, 3.356, 22.115], [1.236, 5.105, 21.008], [10.115, 3.347, 18.464], [1.159, 10.308, 16.952], [9.869, 0.866, 14.76], [6.486, 8.61, 21.016], [10.019, 6.22, 14.634], [10.043, 6.819, 18.459], [8.724, 3.481, 13.579], [5.07, 10.359, 20.534], [4.762, 6.823, 18.44], [2.249, 5.023, 17.07], [9.073, 10.358, 22.117], [7.93, 5.107, 22.544], [2.294, 1.64, 17.09], [10.371, 1.607, 22.486], [5.12, 5.108, 22.493], [2.348, 6.856, 20.726], [6.483, 1.609, 21.017], [8.048, 7.531, 12.415], [3.688, 5.041, 18.669], [3.822, 6.855, 22.118], [3.819, 3.356, 22.117], [10.196, 10.35, 18.433], [10.316, 6.855, 20.526], [5.12, 8.606, 22.49], [3.351, 6.721, 16.96], [2.677, 5.106, 22.539], [6.253, 10.227, 16.809], [6.204, 1.526, 18.89], [9.076, 6.856, 22.118], [7.93, 8.612, 22.544], [9.072, 1.65, 18.55], [4.8, 3.354, 18.451], [6.211, 5.229, 18.883], [5.068, 6.857, 20.533], [10.372, 5.104, 22.483], [5.068, 3.356, 20.535], [2.349, 3.358, 20.722], [10.372, 8.602, 22.486], [8.916, 5.006, 18.34], [3.734, 8.735, 18.392], [6.208, 8.657, 18.927], [1.025, 1.591, 18.855], [7.466, 8.598, 17.39], [0.946, 5.113, 18.839], [7.598, 6.86, 20.734], [5.258, 0.47, 14.927], [7.307, 5.22, 17.06], [8.714, 3.256, 16.187], [0.946, 8.546, 18.86], [3.94, 4.667, 12.589], [3.853, 0.328, 16.455], [0.839, 3.313, 16.893], [7.49, 1.593, 17.166], [9.363, 10.134, 15.461], [3.105, 3.317, 13.898], [3.687, 1.588, 18.652], [6.857, 1.908, 14.985], [1.442, 6.727, 13.9], [6.183, 6.943, 16.987], [8.941, 8.588, 18.758], [1.176, 10.158, 14.474], [8.749, 10.223, 16.881], [10.552, 2.852, 14.767], [3.458, 3.358, 16.802], [2.265, 8.423, 15.139], [4.349, 1.66, 13.833], [9.824, 7.34, 15.665], [9.989, 8.797, 15.133], [2.075, 4.932, 15.018], [8.748, 5.715, 13.138]]}, "run_times": ["melt and quench of 2 cells with the learned potential PET-MAD, 64 runs (163 atoms): 3,358 to 9,322 s each on 4 vCPUs (AMD EPYC).", "r²SCAN relaxation in VASP, 128 runs (163 atoms): 1,114 to 22,033 s each on 16 vCPUs (AMD EPYC, Intel Xeon).", "HSE06 single point in VASP, 4 runs (163 atoms): 1,211 to 2,397 s each on 16 vCPUs (AMD EPYC, Intel Xeon)."]}